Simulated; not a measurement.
{"material": "amorphous AlGaO₃ on GaN", "family": "amorphous insulators on GaN and silicon carbide", "design": {"channel": "GaN", "host": "Ga", "guest": "Al", "share": 0.5, "nitrogen": 0}, "what": "one cell of amorphous AlGaO₃", "formula": "Al25Ga25O75", "method": "Quenched from the melt with the learned potential PET-MAD, which also gave the vibrations, and relaxed with its cell in r²SCAN (our DFT code). The gap with vibrations is from one snapshot, so its difference from the gap at rest is noisy. A gap is at Γ. It passes over one filled level for every 20 anions, and up to as many empty ones that are spread over fewer than ten atoms. The optical permittivity is from r²SCAN in VASP.", "check_against_measurements": {"summary": "Barriers for holes were compared with 18 photoemission values from three groups, mostly of simple oxides on GaN. A change of insulator within one group's values was 0.63 eV off, against 1.03 eV for predicting no change, but among the metal oxides alone it was hardly better than predicting no change. Barriers for electrons failed the same check (1.6 eV off, no better than no change), and oxynitrides, the interface's own dipole and the other properties are unchecked.", "properties": {"barrier for holes": {"bar": "missed, with an error in a change of 0.63 eV, where 0.5 was allowed and predicting no change gives 1.03", "least_change_taken_as_resolved": "0.65 eV"}}, "failed": {"barrier for electrons": "an error in a change of 1.63 eV, against a bar of 0.50 and 1.60 for predicting no change"}}, "caveats": ["The hybrid's gaps of these glasses can miss those of real films by about 2 eV either way. Silica's is 9.9 eV against a measured 8.9 (Afanas'ev and Stesmans, 2000), and MgO's barriers on GaN are 2.3 eV for holes and 0.1 for electrons, against a measured 1.2 and 2.8 (Supardan and colleagues, 2019)."], "caution": "Some of these results are doubtful; see the notes after them.", "quench_ps": 15.0, "partly_crystallised": false, "density_g_cm3": 4.082, "optical_permittivity_zz": 3.074, "gap_ev": {"r2scan": 3.266, "hse06": 4.392, "dielectric_dependent_pbe0": 5.903, "dielectric_dependent_pbe0_with_vibrations": 5.781}, "cations": {"Al": {"anions_around": 4.48, "median_bond_angstrom": 1.799}, "Ga": {"anions_around": 4.48, "median_bond_angstrom": 1.884}}, "largest_force_left_ev_angstrom": 0.025, "structure_from_learned_potential": {"lattice_angstrom": [[11.404, 0.0, 0.0], [0.0, 11.404, 0.0], [0.0, 0.0, 11.404]], "sites_fractional": [["O", 0.0135, 0.8452, 0.7286], ["O", 0.8997, 0.6965, 0.5834], ["O", 0.669, 0.6753, 0.727], ["O", 0.8781, 0.0134, 0.3154], ["Al", 0.3802, 0.4475, 0.7955], ["O", 0.4002, 0.1857, 0.6338], ["Al", 0.9054, 0.1648, 0.2931], ["O", 0.0952, 0.1053, 0.1916], ["Al", 0.8141, 0.6953, 0.1402], ["O", 0.4189, 0.7424, 0.7063], ["O", 0.1934, 0.1419, 0.5034], ["O", 0.8739, 0.4574, 0.0339], ["Ga", 0.7126, 0.0273, 0.3346], ["O", 0.878, 0.7621, 0.3412], ["Al", 0.6523, 0.3076, 0.2863], ["O", 0.1069, 0.5959, 0.6523], ["Al", 0.6809, 0.7302, 0.8724], ["Al", 0.1575, 0.8666, 0.7988], ["Al", 0.2973, 0.9916, 0.9417], ["Al", 0.2455, 0.2501, 0.6044], ["Ga", 0.0187, 0.1808, 0.5531], ["Ga", 0.522, 0.6363, 0.6493], ["Ga", 0.743, 0.0237, 0.8159], ["Ga", 0.2537, 0.363, 0.1866], ["O", 0.2796, 0.967, 0.0985], ["Al", 0.4407, 0.4866, 0.0235], ["Ga", 0.9148, 0.9436, 0.6563], ["O", 0.058, 0.8503, 0.1971], ["Al", 0.7962, 0.6199, 0.6626], ["O", 0.085, 0.3657, 0.1693], ["O", 0.5196, 0.2389, 0.3504], ["Al", 0.4308, 0.8685, 0.3906], ["O", 0.9836, 0.3991, 0.7456], ["O", 0.5926, 0.5157, 0.0167], ["Ga", 0.1935, 0.62, 0.9461], ["O", 0.656, 0.0687, 0.4866], ["Ga", 0.8337, 0.3559, 0.7017], ["Al", 0.6505, 0.9216, 0.5391], ["O", 0.5036, 0.8866, 0.5294], ["O", 0.7311, 0.0748, 0.9715], ["O", 0.2904, 0.8451, 0.8792], ["O", 0.9042, 0.0562, 0.7811], ["Ga", 0.9179, 0.483, 0.8782], ["Ga", 0.7003, 0.9235, 0.0522], ["O", 0.4694, 0.4925, 0.6837], ["O", 0.3002, 0.6112, 0.4833], ["O", 0.8273, 0.8526, 0.129], ["O", 0.0877, 0.809, 0.4886], ["O", 0.1405, 0.0057, 0.88], ["O", 0.7737, 0.39, 0.8488], ["O", 0.8537, 0.2282, 0.6061], ["Al", 0.1558, 0.147, 0.3467], ["Ga", 0.4742, 0.2697, 0.5084], ["O", 0.6692, 0.4389, 0.3542], ["O", 0.2354, 0.3816, 0.754], ["O", 0.8881, 0.6183, 0.7927], ["O", 0.4619, 0.9482, 0.738], ["O", 0.1638, 0.606, 0.1044], ["O", 0.0001, 0.0192, 0.546], ["Ga", 0.1583, 0.9552, 0.5153], ["O", 0.683, 0.6539, 0.2152], ["Ga", 0.7159, 0.4202, 0.0085], ["Al", 0.4436, 0.8312, 0.8523], ["Ga", 0.6361, 0.7094, 0.3575], ["O", 0.6795, 0.8665, 0.3954], ["Ga", 0.152, 0.3362, 0.8923], ["O", 0.3393, 0.3475, 0.5103], ["O", 0.3308, 0.542, 0.9137], ["Al", 0.1078, 0.4502, 0.6685], ["O", 0.2742, 0.2275, 0.2835], ["O", 0.4578, 0.952, 0.9584], ["O", 0.4393, 0.9873, 0.2896], ["O", 0.8975, 0.2012, 0.1416], ["O", 0.6726, 0.3077, 0.125], ["O", 0.6184, 0.3191, 0.5605], ["O", 0.5752, 0.8384, 0.1204], ["Ga", 0.4164, 0.1512, 0.2626], ["O", 0.0152, 0.2119, 0.3884], ["Al", 0.9728, 0.7134, 0.4481], ["Al", 0.0453, 0.1121, 0.8201], ["Al", 0.0989, 0.6957, 0.2201], ["Ga", 0.2479, 0.4674, 0.4511], ["O", 0.7598, 0.2045, 0.3296], ["O", 0.1121, 0.7172, 0.8535], ["O", 0.6363, 0.1293, 0.7382], ["Al", 0.3762, 0.8704, 0.6263], ["Ga", 0.3922, 0.2415, 0.0003], ["O", 0.2448, 0.7441, 0.2766], ["Al", 0.2077, 0.7229, 0.4342], ["O", 0.7814, 0.4766, 0.6052], ["O", 0.4005, 0.3709, 0.1189], ["Al", 0.9151, 0.8793, 0.2524], ["O", 0.2827, 0.4846, 0.292], ["O", 0.2292, 0.9227, 0.6651], ["O", 0.1825, 0.9934, 0.3504], ["Al", 0.666, 0.4625, 0.5009], ["Ga", 0.0221, 0.4998, 0.1034], ["O", 0.7392, 0.6784, 0.0045], ["Al", 0.5805, 0.6771, 0.0771], ["O", 0.4549, 0.1347, 0.109], ["O", 0.1342, 0.3729, 0.5403], ["Ga", 0.6993, 0.1789, 0.5925], ["O", 0.7165, 0.8792, 0.8863], ["O", 0.226, 0.2733, 0.0229], ["Ga", 0.745, 0.1655, 0.0988], ["O", 0.9555, 0.6357, 0.1604], ["Ga", 0.4562, 0.9568, 0.1194], ["O", 0.0813, 0.4811, 0.9353], ["O", 0.3056, 0.8468, 0.4789], ["O", 0.3542, 0.1331, 0.877], ["Al", 0.0141, 0.6904, 0.725], ["O", 0.436, 0.6166, 0.1209], ["O", 0.6706, 0.0438, 0.1809], ["Ga", 0.4659, 0.1051, 0.76], ["Al", 0.1653, 0.9611, 0.2003], ["O", 0.0792, 0.6304, 0.3676], ["O", 0.6204, 0.6166, 0.5065], ["O", 0.4751, 0.7307, 0.3347], ["Ga", 0.3609, 0.6311, 0.2613], ["O", 0.4504, 0.3589, 0.901], ["O", 0.0305, 0.228, 0.9243], ["O", 0.7551, 0.9276, 0.6518], ["O", 0.5338, 0.7227, 0.9192], ["O", 0.1067, 0.1935, 0.6979], ["Ga", 0.0537, 0.2204, 0.0874]]}, "structure_after_r2scan": {"lattice_angstrom": [[11.213, 0.026, 0.28], [0.026, 11.573, 0.328], [0.28, 0.328, 11.357]], "sites_fractional": [["O", 0.001, 0.8354, 0.7341], ["O", 0.8998, 0.6851, 0.5869], ["O", 0.6694, 0.6858, 0.7404], ["O", 0.88, 0.0134, 0.3162], ["Al", 0.4014, 0.4352, 0.7779], ["O", 0.3919, 0.1663, 0.6272], ["Al", 0.9172, 0.1629, 0.2875], ["O", 0.0864, 0.1112, 0.2], ["Al", 0.8167, 0.6975, 0.1378], ["O", 0.412, 0.74, 0.7155], ["O", 0.1961, 0.1487, 0.498], ["O", 0.8743, 0.4733, 0.0357], ["Ga", 0.7135, 0.045, 0.3451], ["O", 0.8589, 0.7532, 0.3514], ["Al", 0.6591, 0.3186, 0.3029], ["O", 0.1172, 0.6018, 0.6298], ["Al", 0.6776, 0.7429, 0.8809], ["Al", 0.1455, 0.8568, 0.803], ["Al", 0.2774, 0.986, 0.9425], ["Al", 0.2476, 0.2447, 0.5993], ["Ga", 0.0217, 0.1785, 0.5528], ["Ga", 0.5312, 0.6543, 0.6557], ["Ga", 0.7383, 0.0328, 0.8298], ["Ga", 0.2582, 0.3644, 0.1722], ["O", 0.2662, 0.9722, 0.1012], ["Al", 0.4518, 0.5079, 0.0219], ["Ga", 0.9072, 0.9419, 0.6653], ["O", 0.0534, 0.8496, 0.2103], ["Al", 0.7892, 0.6134, 0.6712], ["O", 0.0856, 0.3685, 0.1656], ["O", 0.5254, 0.2305, 0.3466], ["Al", 0.4324, 0.868, 0.3897], ["O", 0.9919, 0.4029, 0.7353], ["O", 0.5947, 0.5026, 0.9623], ["Ga", 0.2046, 0.6075, 0.9292], ["O", 0.6505, 0.0774, 0.4988], ["Ga", 0.8387, 0.3539, 0.7065], ["Al", 0.6441, 0.9283, 0.5458], ["O", 0.4964, 0.8908, 0.5285], ["O", 0.734, 0.0867, 0.9806], ["O", 0.2768, 0.8388, 0.8901], ["O", 0.9002, 0.0554, 0.7822], ["Ga", 0.9292, 0.473, 0.8768], ["Ga", 0.7049, 0.9398, 0.0666], ["O", 0.4983, 0.4976, 0.6612], ["O", 0.3123, 0.5992, 0.4506], ["O", 0.8277, 0.8545, 0.134], ["O", 0.0797, 0.8031, 0.4805], ["O", 0.123, 0.9923, 0.8811], ["O", 0.7966, 0.3651, 0.8654], ["O", 0.8567, 0.2306, 0.6119], ["Al", 0.1597, 0.15, 0.347], ["Ga", 0.4793, 0.2497, 0.5051], ["O", 0.6404, 0.4377, 0.3858], ["O", 0.2444, 0.3882, 0.7409], ["O", 0.8889, 0.6076, 0.7935], ["O", 0.4518, 0.9458, 0.7368], ["O", 0.1676, 0.6076, 0.0901], ["O", 0.0009, 0.0185, 0.5519], ["Ga", 0.1505, 0.9414, 0.5145], ["O", 0.6834, 0.6648, 0.223], ["Ga", 0.7194, 0.4225, 0.0068], ["Al", 0.4341, 0.8352, 0.8586], ["Ga", 0.6568, 0.7235, 0.3689], ["O", 0.6801, 0.8839, 0.4001], ["Ga", 0.1596, 0.3303, 0.8786], ["O", 0.3534, 0.3463, 0.5118], ["O", 0.3512, 0.532, 0.898], ["Al", 0.1188, 0.4563, 0.6539], ["O", 0.2795, 0.2277, 0.2712], ["O", 0.4437, 0.955, 0.9547], ["O", 0.4306, 0.9904, 0.2866], ["O", 0.8983, 0.2083, 0.1364], ["O", 0.6757, 0.3216, 0.1395], ["O", 0.6082, 0.3062, 0.5767], ["O", 0.5698, 0.858, 0.1267], ["Ga", 0.4262, 0.1532, 0.2549], ["O", 0.0153, 0.2125, 0.3883], ["Al", 0.9674, 0.7053, 0.4469], ["Al", 0.0416, 0.1098, 0.8207], ["Al", 0.1069, 0.6957, 0.2131], ["Ga", 0.2582, 0.4522, 0.4341], ["O", 0.7695, 0.2113, 0.3356], ["O", 0.1186, 0.7004, 0.8345], ["O", 0.6287, 0.122, 0.748], ["Al", 0.3692, 0.8677, 0.6289], ["Ga", 0.392, 0.2391, 0.983], ["O", 0.2509, 0.7406, 0.269], ["Al", 0.205, 0.7141, 0.4315], ["O", 0.7593, 0.4726, 0.6273], ["O", 0.4041, 0.3741, 0.0872], ["Al", 0.9034, 0.8761, 0.2626], ["O", 0.2892, 0.4766, 0.2757], ["O", 0.2191, 0.9147, 0.6644], ["O", 0.1808, 0.996, 0.3558], ["Al", 0.6281, 0.4637, 0.5372], ["Ga", 0.0235, 0.5049, 0.1012], ["O", 0.7303, 0.6843, 0.0134], ["Al", 0.5807, 0.7065, 0.0966], ["O", 0.458, 0.1374, 0.0973], ["O", 0.1391, 0.3749, 0.5313], ["Ga", 0.7017, 0.1784, 0.6033], ["O", 0.7178, 0.8881, 0.9007], ["O", 0.2252, 0.2739, 0.0188], ["Ga", 0.7424, 0.1793, 0.1037], ["O", 0.9593, 0.6401, 0.1605], ["Ga", 0.4426, 0.967, 0.1148], ["O", 0.0916, 0.4729, 0.9288], ["O", 0.3021, 0.8313, 0.4809], ["O", 0.3275, 0.1258, 0.8756], ["Al", 0.014, 0.6842, 0.7124], ["O", 0.4555, 0.6126, 0.1329], ["O", 0.6716, 0.0558, 0.1922], ["Ga", 0.4537, 0.1019, 0.7651], ["Al", 0.1536, 0.9657, 0.2108], ["O", 0.0778, 0.6296, 0.3643], ["O", 0.6351, 0.6338, 0.5185], ["O", 0.4883, 0.7378, 0.3374], ["Ga", 0.374, 0.6293, 0.2806], ["O", 0.4569, 0.3123, 0.848], ["O", 0.0364, 0.2241, 0.9196], ["O", 0.7485, 0.9236, 0.6541], ["O", 0.5273, 0.7357, 0.9346], ["O", 0.1091, 0.192, 0.6957], ["Ga", 0.0591, 0.2272, 0.0837]]}, "notes_on_the_results": {"known_limit": "Against 12 measured cases on GaN and SiC, ten of this method's conduction edges were within about 0.8 eV, as often high as low. MgO's was about 3 eV too low, and that of an oxide of Al and Ti 1.5 eV too high. So a change in the barrier for electrons between insulators was no better than predicting none. "}, "run_times": ["r²SCAN and HSE06 on the channel's crystal in our DFT code (4 atoms): 11 s on 16 vCPUs (Intel Xeon).", "melt, quench and vibrations of the glass with PET-MAD, 6 runs (125 atoms): 2,563 to 3,198 s each on 4 vCPUs (AMD EPYC).", "r²SCAN relaxation of the glass in our DFT code, 6 runs (125 atoms): 83 to 258 s each on 16 vCPUs (AMD EPYC).", "levels of the glass in our DFT code, once with HSE06 and twice with dielectric-dependent PBE0, 6 runs (125 atoms): 264 to 330 s each on 16 vCPUs (AMD EPYC).", "melt and quench of the insulator on the channel with PET-MAD, 10 runs (307 atoms): 721 to 1,979 s each on 16 vCPUs (AMD EPYC, Intel Xeon).", "r²SCAN relaxation of the stack in our DFT code, 10 runs (397 atoms): 374 to 680 s each on 16 vCPUs (AMD EPYC, Intel Xeon)."]}